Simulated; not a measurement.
{"formula": "LiAgGeO3", "space_group": "Pnma", "property": "spin–orbit splittings at the band edges", "method": {"name": "r²SCAN with spin–orbit coupling", "program": "dft", "known_error": "In our tests on 11 semiconductors with no atom heavier than tellurium, r²SCAN's split-off energies were typically 5% under the measured ones (in Carrier and Wei, arXiv:cond-mat/0403409), while its gaps are usually too narrow, and its spin splittings have had only one test against measurement (Sakano et al., arXiv:1205.3005)."}, "notes": ["The bands, and so the gap, were made self-consistent with spin–orbit coupling, with no atom moved.", "The crystal has an inversion, which with time reversal keeps every level twofold, so no band's spins are split.", "Coordinates of k are in the reciprocal axes of the conventional cell.", "The remaining notes are on the crystal's structure and ground state.", "r²SCAN puts Cu's and Ag's filled d levels too high, so such a compound's gap is typically 0.8 to 1.5 eV too narrow, and can close."], "structure": {"cell": {"a": 10.582, "b": 2.892, "c": 8.5}, "sites": [["Li", "4c", 0.2194, 0.25, 0.1758], ["Ag", "4c", 0.1155, 0.25, 0.4818], ["Ge", "4c", 0.0413, 0.25, 0.8505], ["O", "4c", 0.0484, 0.25, 0.2457], ["O", "4c", 0.1748, 0.25, 0.7201], ["O", "4c", 0.4007, 0.25, 0.4858]], "relaxed_in": "r²SCAN", "starting_structure": "a calculated one from the Open Quantum Materials Database"}, "values": {"r²SCAN_gap_without_the_coupling_eV": 1.55, "r²SCAN_gap_with_the_coupling_eV": 1.54, "valence_top_at": "near k = (0, 0.47, 0)", "conduction_bottom_at": "Γ", "valence_spin_splitting_meV": 0, "valence_spin_splitting_coefficient_α_eV_Å": 0, "conduction_spin_splitting_meV": 0, "conduction_spin_splitting_coefficient_α_eV_Å": 0}, "ground_state": {"method": "r²SCAN", "program": "dft", "energy_above_hull_meV_per_atom": 61, "magnetic_order": "none"}, "notes_on_the_results": {"notes": ["Without the coupling, neither edge is a threefold level that lies clear of the other bands, so no split-off energy is given."]}, "run_times": {"this_property": ["r²SCAN+SOC single point with band energies (24 atoms, 40 k-points, with a search for the band edges over many further k-points): 22 s on 16 vCPUs (Intel Xeon)."]}}